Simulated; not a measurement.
{"formula": "Ag6Ge2O7", "space_group": "P2_1", "property": "spin–orbit splittings at the band edges", "method": {"name": "r²SCAN with spin–orbit coupling", "program": "dft", "known_error": "In our tests on 11 semiconductors with no atom heavier than tellurium, r²SCAN's split-off energies were typically 5% under the measured ones (in Carrier and Wei, arXiv:cond-mat/0403409), while its gaps are usually too narrow, and its spin splittings have had only one test against measurement (Sakano et al., arXiv:1205.3005)."}, "notes": ["The bands, and so the gap, were made self-consistent with spin–orbit coupling, with no atom moved.", "Coordinates of k are in the reciprocal axes of the conventional cell.", "The remaining notes are on the crystal's structure and ground state.", "r²SCAN puts Cu's and Ag's filled d levels too high, so such a compound's gap is typically 0.8 to 1.5 eV too narrow, and can close."], "caution": "The crystal's structure or ground state is in some doubt; see the notes after the results.", "values": {"r²SCAN_gap_without_the_coupling_eV": 0.28, "r²SCAN_gap_with_the_coupling_eV": 0.26, "valence_top_at": "near k = (0.42, 0, −0.42)", "conduction_bottom_at": "Γ", "valence_spin_splitting_meV": 8, "valence_spin_splitting_coefficient_α_eV_Å": "under 0.05", "conduction_spin_splitting_meV": 0, "conduction_spin_splitting_coefficient_α_eV_Å": "under 0.05"}, "structure": {"cell": {"a": 5.397, "b": 10.104, "c": 15.996, "beta": 90.42}, "sites": [["Ag", "2a", 0.1911, -0.0048, 0.1735], ["Ag", "2a", 0.2026, 0.3278, 0.5734], ["Ag", "2a", 0.2284, 0.2889, 0.0844], ["Ag", "2a", 0.2202, 0.9861, 0.678], ["Ag", "2a", 0.2019, 0.7812, 0.8123], ["Ag", "2a", 0.1977, 0.7715, 0.5511], ["Ag", "2a", 0.2205, 0.4987, 0.4234], ["Ag", "2a", 0.2214, 0.5286, 0.7055], ["Ag", "2a", 0.2418, 0.7828, 0.3479], ["Ag", "2a", 0.2018, 0.7288, 0.0143], ["Ag", "2a", 0.2198, 0.5, 0.1958], ["Ag", "2a", 0.3215, 0.4793, 0.9241], ["Ge", "2a", 0.211, 0.2513, 0.7956], ["Ge", "2a", 0.2554, 0.0344, 0.9351], ["Ge", "2a", 0.2706, 0.0549, 0.4702], ["Ge", "2a", 0.2766, 0.2389, 0.3045], ["O", "2a", -0.0008, 0.1672, 0.7311], ["O", "2a", 0.053, 0.3425, 0.8742], ["O", "2a", 0.0503, 0.7288, 0.6895], ["O", "2a", 0.0545, 0.5501, 0.5427], ["O", "2a", 0.0692, 0.5388, 0.0683], ["O", "2a", 0.3652, 0.1193, 0.5662], ["O", "2a", 0.3778, 0.097, 0.028], ["O", "2a", 0.3569, 0.8695, 0.9236], ["O", "2a", 0.393, 0.1684, 0.2137], ["O", "2a", 0.3714, 0.4056, 0.3119], ["O", "2a", 0.3882, 0.8948, 0.4554], ["O", "2a", 0.3835, 0.1249, 0.8494], ["O", "2a", 0.4093, 0.1563, 0.3917], ["O", "2a", 0.4175, 0.3509, 0.7411]], "relaxed_in": "r²SCAN", "starting_structure": "a measured one from the Crystallography Open Database"}, "ground_state": {"method": "r²SCAN", "program": "dft", "energy_above_hull_meV_per_atom": 17, "magnetic_order": "none"}, "notes_on_the_results": {"notes": ["Without the coupling, neither edge is a threefold level that lies clear of the other bands, so no split-off energy is given.", "Spins at the valence edge: the band's two branches lie 8.3 meV apart. The edge lies 0.102 Å⁻¹ from the zone-boundary point k = (0.5, 0, −0.5), where time reversal makes them meet, and 5.8 meV higher than the band there. Near that point they have no splitting that is linear in k, or one with a coefficient under 0.05 eV Å. The fit gives about 0.036, which is too small to be resolved here.", "Spins at the conduction edge: the band's two branches lie within 1 meV of each other. Near Γ they have no splitting that is linear in k, or one with a coefficient under 0.05 eV Å. The fit gives about 0.036, which is too small to be resolved here.", "The remaining notes are on the crystal's structure and ground state.", "The crystal's relaxation moved far from the starting structure."]}, "run_times": {"this_property": ["r²SCAN+SOC single point with band energies (60 atoms, 20 k-points, with a search for the band edges over many further k-points): 17 min on 16 vCPUs (Intel Xeon)."]}}